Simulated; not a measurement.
{"material": "amorphous Fe₇₀P₂₁Cr₉", "nominal_atomic_percent": {"Cr": 9.0, "Fe": 70.0, "P": 21.0}, "how_its_cells_were_made": "The learned potential PET-OMat-S 1.0 cooled 4 melts of about 100 atoms (starting temperature 1400 to 1800 K) at 16 to 19 K/ps, with its pressure corrected to DFT's, to 45% of their starting temperature, and then to 300 K in a few ps. VASP, in r²SCAN at one k-point, with collinear spin from a ferromagnetic start, then relaxed each glass's atoms and volume at 0 K. So fast a quench leaves more disorder than a real glass has, and the composition may really crystallise or unmix.", "cell": "Number 2 of 4. One cell's values scatter about the glass's.", "atoms_in_the_cell": {"Cr": 9, "Fe": 72, "P": 22}, "structure": {"method": "A learned potential's quench, relaxed in r²SCAN by VASP.", "cubic_cell_side_angstrom": 10.733, "positions_angstrom": {"Cr": [[9.81, 10.57, 10.2], [0.69, 2.73, 4.74], [2.5, 2.53, 9.69], [6.03, 0.29, 1.43], [4.97, 10.53, 6.93], [7.12, 4.07, 10.71], [3.39, 4.77, 9.87], [1.01, 1.25, 0.82], [8.69, 0.56, 1.7]], "Fe": [[0.77, 10.57, 5.23], [1.83, 7.82, 5.09], [3.26, 1.74, 5.49], [1.05, 5.62, 4.4], [7.1, 5.02, 3.52], [0.44, 4.35, 2.34], [8.86, 5.36, 7.49], [7.72, 3.02, 6.3], [1.67, 2.1, 7.44], [9.58, 5.0, 10.31], [9.28, 0.03, 4.01], [6.09, 8.15, 10.61], [5.59, 10.54, 9.78], [7.41, 9.32, 3.99], [2.73, 3.22, 1.36], [3.08, 3.59, 3.83], [6.76, 8.83, 6.26], [10.51, 7.56, 6.42], [4.08, 7.98, 6.49], [2.39, 4.1, 6.24], [3.68, 7.94, 3.3], [7.28, 0.61, 5.8], [3.54, 0.69, 0.47], [9.56, 6.26, 3.02], [10.19, 8.42, 4.11], [1.62, 0.0, 9.53], [3.12, 9.93, 5.21], [7.34, 6.14, 9.27], [2.1, 6.39, 7.19], [7.82, 6.38, 0.99], [7.66, 1.47, 10.25], [10.15, 3.15, 6.99], [6.32, 1.74, 8.33], [2.21, 1.14, 3.14], [4.56, 6.81, 8.94], [2.3, 9.56, 1.29], [9.46, 2.75, 0.78], [4.07, 3.05, 7.8], [5.2, 4.3, 5.66], [9.45, 4.7, 4.86], [1.07, 7.44, 2.39], [3.46, 6.02, 5.12], [0.16, 10.15, 2.26], [3.36, 7.26, 0.66], [8.6, 2.53, 3.88], [4.14, 10.48, 3.08], [8.46, 3.41, 8.86], [1.65, 8.64, 7.82], [8.8, 8.03, 10.09], [5.82, 7.01, 4.61], [8.35, 7.7, 7.72], [9.08, 8.69, 1.78], [5.5, 6.85, 2.05], [7.54, 9.93, 8.44], [6.94, 2.58, 1.85], [0.14, 0.28, 7.58], [3.79, 0.86, 8.71], [6.26, 4.22, 8.09], [6.21, 6.54, 7.07], [10.57, 2.1, 9.34], [2.8, 5.64, 2.41], [9.09, 9.63, 6.23], [5.84, 2.69, 4.02], [1.3, 5.81, 0.32], [4.94, 4.2, 1.62], [3.47, 9.11, 9.62], [8.68, 1.17, 7.89], [0.79, 8.5, 10.56], [0.88, 4.36, 8.57], [5.09, 2.45, 10.5], [8.35, 7.1, 5.25], [10.61, 6.7, 8.84]], "P": [[10.12, 9.04, 8.41], [5.47, 5.81, 0.02], [2.4, 10.7, 7.11], [5.62, 8.61, 8.29], [10.16, 6.88, 0.81], [7.31, 5.13, 5.75], [4.84, 5.22, 3.57], [4.15, 5.29, 7.42], [7.1, 0.78, 3.44], [0.79, 3.66, 0.1], [5.15, 9.22, 4.74], [5.49, 2.06, 6.23], [7.54, 7.34, 3.03], [0.24, 5.26, 6.53], [10.52, 1.7, 2.77], [2.28, 6.97, 9.4], [7.66, 9.88, 0.14], [4.56, 9.16, 1.21], [9.65, 1.29, 5.84], [1.81, 9.43, 3.5], [4.42, 1.98, 2.25], [8.61, 4.36, 2.05]]}}, "density": {"method": "The volume that VASP's r²SCAN gave after the learned potential's quench.", "known_error": "Against 31 measured amorphous metals it was 3% high on average, and its root-mean-square error in a change was 9%.", "g_per_cm3": 6.94}}